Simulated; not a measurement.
{"formula": "KCuSe", "space_group": "P6_3/mmc", "property": "band gap under pressure", "method": {"name": "r²SCAN, from cells of slightly less and more volume with the shape and atoms relaxed, at 0 K", "program": "dft", "known_error": "In our tests of r²SCAN on nine mostly stiff crystals without moments, the gap's dE/d ln V was on average 1.0 eV from the measured one and its dE/dP 7 meV per GPa, though a soft crystal's error per GPa can be many times that."}, "notes": ["The remaining notes are on the crystal's structure and ground state.", "A real form can lie above another if it is made at high pressure or temperature. DFT can also misrank two forms, as r²SCAN puts rutile above anatase, and hcp Co above bcc.", "r²SCAN puts Cu's and Ag's filled d levels too high, so such a compound's gap is typically 0.6 to 1.1 eV too narrow, and can close."], "values": {"gap_slope_with_pressure_meV_per_GPa": 85.4, "gap_slope_with_log_volume_eV": -3.09, "least_direct_gap_slope_with_log_volume_eV": -3.09, "hydrostatic_bulk_modulus_GPa": 36.2}, "structure": {"cell": {"a": 4.157, "c": 9.654}, "sites": [["K", "2a", 0, 0, 0], ["Cu", "2c", "1/3", "2/3", 0.25], ["Se", "2d", "1/3", "2/3", 0.75]], "relaxed_in": "r²SCAN", "starting_structure": "a measured one from the Crystallography Open Database"}, "ground_state": {"method": "r²SCAN", "program": "dft", "energy_above_hull_meV_per_atom": 13, "band_gap_eV": 0.61, "magnetic_order": "none"}, "notes_on_the_results": {"notes": ["With 2% less and more volume (steps of 0.02 in ln V), and the shape and atoms relaxed, the pressure changes by +0.76 and −0.69 GPa, which is a bulk modulus of 36.2 GPa. Each 1% of volume changes a by 0.19% and c by 0.62%.", "The r²SCAN gap changes by +63 meV when squeezed and by −61 meV when stretched, so dE/d ln V is −3.09 eV and dE/dP is 85.4 meV per GPa.", "The gap stays direct, so the least direct gap has nearly the same slope.", "The remaining notes are on the crystal's structure and ground state.", "Another structure of this formula, one from Alexandria in space group Cmcm, lies 8 meV per atom below the crystal."]}, "run_times": {"this_property": ["r²SCAN relaxation in a fixed cell, 5 runs (6 atoms, 324 k-points, 1 step): 14 to 26 s each on 4 vCPUs, summing to 90 s.", "r²SCAN single point with band energies, 3 runs (6 atoms, 256 k-points, bands at 40 k-points): 13 to 14 s each on 4 vCPUs (AMD EPYC), summing to 41 s.", "Together these used 8.7 vCPU-minutes."]}}